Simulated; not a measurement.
{"formula": "CuFe2Rh3S8", "space_group": "R3m", "property": "magnetic ground state among collinear orders", "method": {"name": "r²SCAN", "program": "dft", "known_error": "On insulators without a U in our tests, it told rightly whether a magnet has a net moment or is an antiferromagnet in 124 of 135, missed measured ordered moments by 0.4 μB on average, and gave an order to 9 of 22 that really have none. Its competing phases and elements may have used one too. Put on one zero, their energies agreed within 0.13 meV per atom in nine of ten, but about one magnetic run in fifty ended in another state."}, "notes": ["The moments are spins alone, and a site's is that within a sphere whose radius is about 0.4 of its atom's shortest bond.", "A label such as Fe1 counts that element's sites, in the structure's order.", "r²SCAN's large moments can open a gap in a chalcogenide or pnictide of Fe, Co or Ni that is really a metal, as FeSe is, though a real gap may also be over twice as wide."], "caution": "Some of these results are doubtful; see the notes after them.", "structure": {"cell": {"a": 7.048, "c": 16.638}, "sites": [["Cu", "3a", 0, 0, 0], ["Fe", "3a", 0, 0, 0.2424], ["Fe", "3a", 0, 0, 0.6398], ["Rh", "9b", 0.168, 0.832, 0.4563], ["S", "3a", 0, 0, 0.3821], ["S", "3a", 0, 0, 0.8636], ["S", "9b", 0.1601, 0.8399, 0.7129], ["S", "9b", 0.1785, 0.8215, 0.205]], "relaxed_in": "r²SCAN", "starting_structure": "a calculated one from the Alexandria database"}, "values": {"magnetic_order": "ferrimagnetic", "kind_of_order_is_decided_in_this_method": true, "net_moment_μB_per_formula_unit": 0.0, "site_moments_μB": {"Fe1": 3.32, "Fe2": -3.44, "S1": 0.06, "S2": 0.03, "S3": -0.06}, "list_of_orders": [{"order": "the ground state's order (spins opposed in all of the Fe1–Fe2 pairs at 4.21 Å and all at 6.05 Å)", "energy_meV_per_magnetic_atom": -243}, {"order": "spins opposed in all of the Fe1–Fe2 pairs at 4.21 Å and none at 6.05 Å", "energy_meV_per_magnetic_atom": -217}, {"order": "spins opposed in 1/3 of the Fe1–Fe2 pairs at 4.21 Å and 2/3 at 6.05 Å", "energy_meV_per_magnetic_atom": -96}, {"order": "spins opposed in 1/3 of the Fe1–Fe2 pairs at 4.21 Å and 1/3 at 6.05 Å", "energy_meV_per_magnetic_atom": -86}, {"order": "parallel spins", "energy_meV_per_magnetic_atom": 0}]}, "ground_state": {"method": "r²SCAN", "program": "dft", "energy_above_hull_meV_per_atom": 11}, "notes_on_the_results": {"notes": ["By their coarse meshes of k-points, the list's energies can be several meV off.", "The crystal's relaxation moved far from the starting structure.", "Spins are opposed in all of the Fe1–Fe2 pairs at 4.21 Å and in all at 6.05 Å.", "This is the lowest state found from 24 collinear starts. The list's distances and energies, per Fe, are from rougher runs with fewer k-points, on one structure close to the final one. With the two compared states relaxed and with the full k-points, this state lies 199 meV per Fe below parallel spins. The list leaves out further states, from −41 up. In the list, the states at −96, −86 and 0 are metals."]}}